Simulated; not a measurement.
{"formula": "Ga4SnSb2Te", "space_group": "I-42m", "property": "lattice thermal conductivity", "of": {"temperature_K": 600}, "method": {"name": "the phonons' Boltzmann equation with three-phonon, four-phonon and isotope scattering, and wave-like tunnelling between branches, on forces from r²SCAN+rVV10", "program": "The DFT code, phono3py 4.13 and FourPhonon 1.3, with our own scripts for the force constants", "known_error": "In our test of r²SCAN near 300 K on 44 crystals that are bonded in three dimensions, it lay typically 13% above single crystals' measured values and 50% above polycrystals', and one in ten was off by a factor of 2."}, "notes": ["The crystal is taken as perfectly ordered, and any mixing of its elements on one kind of site, as in a solid solution, would usually lower the conductivity, and greatly if their masses differ widely.", "The conductivity is a mean over directions, for the perfect lattice as it is at 0 K, whether or not that survives to this temperature.", "The force constants were fitted to the forces in 140 randomly displaced supercells, with Born charges found by perturbation theory with r²SCAN.", "The strongest bonds set the cubic forces' share, which says little of a loosely held atom.", "The carriers' medians are weighted by the heat that each mode carries, and that of the free path needn't be the product of the other two. These medians follow whichever modes still carry the heat, so more scattering can raise them.", "Branches are counted from the lowest at each wavevector.", "The phonons' mesh has 1,210 wavevectors, and a listed mode's share of the heat is that of all its equivalent wavevectors together. The modes nearest Γ also stand for the longer waves that the mesh misses, so their shares, and those of the lowest frequencies, depend on the mesh. The four-phonon rates are sampled at random, so the lifetime and share of a mode that is scattered mostly that way can be far off.", "Tunnelling between branches is in the conductivity, and is left out of the shares of the heat and of the medians.", "The grains' walls are taken to scatter every phonon. The values by axis within one grain have the bulk crystal's tunnelling.", "Wavevectors q are in the reciprocal axes of the conventional cell.", "The values leave out spin–orbit coupling.", "The remaining notes are on the crystal's structure and ground state.", "The ground state's two gaps alone don't show whether spin–orbit coupling has inverted the bands.", "Without spin–orbit coupling, a narrow gap in r²SCAN+rVV10 of a compound of Sb, Te, Hg or Tl can be too wide as well as too narrow.", "With spin–orbit coupling a gap in r²SCAN+rVV10 is usually too narrow, unless the bands are inverted, so it needn't be nearer the real one than the gap without."], "values": {"conductivity_W_per_m_K": 6.4, "conductivity_by_axis_W_per_m_K": {"a": 6.6, "b": 6.6, "c": 6.0}, "isotopically_pure_conductivity_W_per_m_K": 6.4, "conductivity_in_100_nm_grains_W_per_m_K": 3.3, "conductivity_by_axis_within_one_100_nm_grain_W_per_m_K": {"a": 3.5, "b": 3.5, "c": 3.0}, "frequency_below_which_heat_is_carried_in_100_nm_grains_cm-1": {"50%": 54, "90%": 101}, "percent_of_heat_by_the_lowest_three_branches_in_100_nm_grains": 50, "lattice_thermal_diffusivity_mm2_per_s": 4.5, "isochoric_heat_capacity_MJ_per_m3_K": 1.41, "heat_carriers": {"median_free_path_nm": 90, "median_speed_km_per_s": 2.1, "median_lifetime_ps": 46, "percent_of_heat_capacity_that_carries_half_the_heat": 0.85}, "frequency_below_which_heat_is_carried_cm-1": {"50%": 33, "90%": 85}, "percent_of_heat_by_frequency_cm-1": {"0 to 20": 24, "20 to 40": 35, "40 to 60": 17, "60 to 80": 13, "80 to 100": 6, "100 to 120": 3, "over 120": 2}, "percent_of_heat_by_branch": {"1": 26, "2": 23, "3": 21, "4": 3, "5": 3, "6": 5, "7 to 24": 19}, "modes_that_carry_the_most_heat": [{"branch": 3, "at": "q = (1/11, 0, 0)", "equivalent_wavevectors": 4, "frequency_cm-1": 19, "speed_km_per_s": 3.8, "lifetime_ps": 220, "percent_of_heat": 5.3}, {"branch": 3, "at": "q = (1/11, 0, 1/5)", "equivalent_wavevectors": 8, "frequency_cm-1": 30, "speed_km_per_s": 3.9, "lifetime_ps": 80, "percent_of_heat": 3.8}, {"branch": 1, "at": "q = (1/11, 0, 1/5)", "equivalent_wavevectors": 8, "frequency_cm-1": 14, "speed_km_per_s": 1.9, "lifetime_ps": 300, "percent_of_heat": 3.2}, {"branch": 3, "at": "q = (0, 0, 1/5)", "equivalent_wavevectors": 2, "frequency_cm-1": 20, "speed_km_per_s": 3.8, "lifetime_ps": 230, "percent_of_heat": 3.1}, {"branch": 3, "at": "q = (1/11, 1/11, 0)", "equivalent_wavevectors": 4, "frequency_cm-1": 29, "speed_km_per_s": 4.0, "lifetime_ps": 120, "percent_of_heat": 2.8}, {"branch": 2, "at": "q = (1/11, 0, 0)", "equivalent_wavevectors": 4, "frequency_cm-1": 13, "speed_km_per_s": 2.5, "lifetime_ps": 250, "percent_of_heat": 2.7}, {"branch": 2, "at": "q = (1/11, 0, 1/5)", "equivalent_wavevectors": 8, "frequency_cm-1": 19, "speed_km_per_s": 2.5, "lifetime_ps": 120, "percent_of_heat": 2.4}, {"branch": 1, "at": "q = (1/11, 0, 0)", "equivalent_wavevectors": 4, "frequency_cm-1": 13, "speed_km_per_s": 2.5, "lifetime_ps": 220, "percent_of_heat": 2.3}], "heat_capacity_weighted_anharmonic_linewidth_percent_of_frequency": 1.8, "cubic_forces_at_classical_thermal_displacements_percent_of_harmonic": 25, "four_phonon_percent_of_heat_carrying_phonons_scattering": 22, "tunnelling_percent_of_conductivity": 3}, "structure": {"cell": {"a": 6.131, "c": 12.32}, "sites": [["Ga", "8i", 0.2408, 0.2408, 0.1265], ["Sn", "2a", 0, 0, 0], ["Sb", "4d", 0, 0.5, 0.25], ["Te", "2b", 0, 0, 0.5]], "relaxed_in": "r²SCAN+rVV10", "starting_structure": "a calculated one from the Alexandria database"}, "ground_state": {"method": "r²SCAN+rVV10", "program": "dft", "energy_above_hull_meV_per_atom": 21, "magnetic_order": "none"}, "notes_on_the_results": {"notes": ["The conductivity would be 30% higher without four-phonon scattering, and unchanged in the relaxation-time approximation.", "Our own correction for the longest sound waves, which phono3py's mesh samples poorly, gives 13% of the conductivity.", "Tunnelling isn't calculated again for the mean values without four-phonon scattering, with one isotope of each element and in grains, but is held at 0.19 W/(m K).", "By the fitted force constants, the lowest optical mode at Γ is 52 cm⁻¹, moving the atoms mostly perpendicular to c, with 43% of its kinetic energy on Ga, 29% on Sb, 14% on Te and 14% on Sn; and the lowest mode of the waves that double the cell, at q = (1/2, 1/2, 0), is 40 cm⁻¹, moving the atoms mostly perpendicular to c, with 61% of its kinetic energy on Sb and 39% on Ga. Under 40 cm⁻¹ the fit can be off by tens of cm⁻¹, and can hide a weak instability.", "A separate calculation of its harmonic spectrum, by frozen waves, found no imaginary mode at its own wavevectors."]}, "run_times": {"this_property": ["Drawing of randomly displaced supercells: 1 s on 4 vCPUs (AMD EPYC).", "r²SCAN+rVV10 single point, 97 runs: from 25 s (24 atoms, 32 k-points) to 5.0 min (40 atoms, 24 k-points) on 4 vCPUs, summing to 2.2 h.", "r²SCAN+rVV10 single point, 37 runs: from 10 s (32 atoms, 16 k-points) to 79 s (40 atoms, 16 k-points) on 16 vCPUs, summing to 16 min.", "r²SCAN+rVV10 single point, 10 runs: from 3 s (32 atoms, 3×3×3 k-mesh) to 4 s (40 atoms, 16 k-points) on one H100 GPU, summing to 35 s.", "r²SCAN DFPT permittivity and Born charges with their ground state (8 atoms, 200 k-points, further k-points of its own for the field's response): 2.6 min on 16 vCPUs (Intel Xeon).", "phono3py and FourPhonon, phonon Boltzmann transport with three-phonon scattering and randomly sampled four-phonon processes, after a fit of force constants to given forces (8 atoms, 1,210 three-phonon q-points): 2.6 min on 16 vCPUs (AMD EPYC).", "Together these used 14 vCPU-hours and 35 s of an H100."]}}